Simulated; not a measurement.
{"property": "binding energies and charge levels of a defect pair", "host": "wurtzite AlN", "formula": "AlN", "space_group": "P6_3mc", "defect": "Ga on a site of Al next to Hf on a site of Al", "symbol": "Ga_Al–Hf_Al", "method": "The defects' values and the gaps are calculated by DFT, and not measured. The main ones are the hybrid HSE06's, with PBE0's and r²SCAN's beside them where those were obtained. The program is the DFT code, a plane-wave PAW code, at 420 eV, with one mean-value k-point in each supercell. In every functional the cell is held at r²SCAN's lattice, and the host's sites and the distances between them are r²SCAN's. At each charge r²SCAN relaxed many starts in the small cell (sites, bonds made or broken, spins and random moves), and the best of those in the main cell. HSE06 then relaxed the best few at the charges that might be stable, with further starts where a carrier might settle on one atom. PBE0, whose gap is wider, relaxed HSE06's lowest states again. Charged cells have Kumagai and Oba's correction (Phys. Rev. B 89, 195205), by our own code, with the static permittivity. Band edges are the perfect crystal's in the same functional, a hybrid's from a coarse mesh plus r²SCAN's change to a fine one, and they aren't shifted to the measured gap. As a check of the size, r²SCAN's lowest structures were relaxed again in the large cell. There is no spin–orbit coupling, dispersion term or vibrational energy. Each run's spin is collinear and fixed. Open shells with no net spin were tried only on dangling bonds in a covalent crystal, or where some moments had turned over by themselves. Holes on separate anions were mostly tried only with parallel spins, so their net spin is undecided.", "known_error": "Against 60 measured levels of pairs, most of them in Si and none a deep one in an oxide, this method's HSE06 missed by 0.09 eV on average and by at most 0.42, so close levels or spins may be in the wrong order, and 14 of the 60 came out metastable or at or beyond a band's edge. Against 18 measured binding energies HSE06 missed by 0.21 eV on average and by at most 0.74, nearly always binding too strongly. Other functionals' values weren't checked against measurements. Levels in wide-gap oxides and nitrides are probably less sure, since they move with the share of exact exchange. The large cell moved about 95% of r²SCAN's levels and bindings by 0.09 eV or less, though it tends to move a layered host's further. Searching 61 defects again, with three times the random moves, found a lower state in HSE06 for 5 of them, by 0.2 to 0.5 eV, and at 7 of 183 stable charges.", "definitions": "The two parts are nearest neighbours of their kinds of site, and an interstitial lies beside its partner or on an atom beside it. A binding energy is the separate parts' energy less the pair's, so it's positive where they attract. At a fixed charge the parts share it in the cheapest way that their counted states allow, which may leave a hole (h⁺) or an electron (e⁻) to the crystal. At a given Fermi level each has its own stable charge, and electrons come and go at that level. A neutral defect is the lowest of its neutral state and its charged ones with their carriers given to the crystal, at the band's edge or self-trapped. Each charge has the lowest sites, shape and spin that were found for it, so a level may join states on unlike sites. Levels are thermodynamic. Stable charges, structures and unlabelled values are HSE06's. A level at or just beyond an edge is of a localised state, and may lie inside the real gap, above all where HSE06's is too narrow. Another functional's values are for the same charges, from its own valence band, and may lie outside its own gap. They're left out where no such state was obtained in it, or its lowest isn't counted. A state isn't counted if a carrier has over 30% of its weight spread on the far half of the atoms, so shallow, hydrogen-like levels are missing, and such a donor or acceptor shows as charged across the gap. Nor is one in which the host breaks down at an extreme charge, by joining its anions with more holes than the parts bring or by further atoms leaving their sites, though most that have a milder charge's shape do count, as do most pairs with v_O at +2. Such states weren't searched in full. A state's energy is its cell's less the perfect cell's, with its electrons exchanged at the valence band's top and no reservoir for its atoms. Its nearest atoms are in Å from its middle. An atom's moment is the spin in its share of the cell, which can be a neighbour's dangling bond's. A small v is a vacancy.", "notes_with_values_in_HSE06_unless_they_name_another_method": ["Some of these results are doubtful; see the notes after them."], "band_gap_eV": {"HSE06": 5.6, "PBE0": 6.32, "r2SCAN": 4.88}, "binding_energies": {"at_fixed_charge": [{"reaction": "Ga_Al(0) + Hf_Al(+1) → Ga_Al–Hf_Al(+1)", "binding_eV": {"HSE06": 0.02, "PBE0": 0.02, "r2SCAN": 0.02, "r2SCAN_in_the_large_cell": 0.01}}, {"reaction": "Ga_Al(0) + Hf_Al(0) → Ga_Al–Hf_Al(0)", "binding_eV": {"HSE06": 0.01, "PBE0": 0.01, "r2SCAN": 0.01, "r2SCAN_in_the_large_cell": 0.01}}, {"reaction": "Ga_Al(0) + Hf_Al(-1) → Ga_Al–Hf_Al(-1)", "binding_eV": {"HSE06": 0.42, "PBE0": 0.43, "r2SCAN": 0.39, "r2SCAN_in_the_large_cell": 0.39}}], "by_fermi_level_in_HSE06": [{"fermi_level": "the valence band's top", "reaction": "Ga_Al(0) + Hf_Al(+1) → Ga_Al–Hf_Al(+1)", "binding_eV": {"HSE06": 0.02}}, {"fermi_level": "mid-gap", "reaction": "Ga_Al(0) + Hf_Al(+1) → Ga_Al–Hf_Al(+1)", "binding_eV": {"HSE06": 0.02}}, {"fermi_level": "the conduction band's bottom", "reaction": "Ga_Al(0) + Hf_Al(-1) → Ga_Al–Hf_Al(-1)", "binding_eV": {"HSE06": 0.42}}], "between_neutral_defects_in_HSE06": {"binding_eV": {"HSE06": 0.01}, "with_their_carriers_in_the_crystal": []}, "further_apart_in_r2SCAN": {"charge": 1, "about": "Some pairings beyond nearest neighbours, on the nearest pair's kinds of site, each relaxed once at its spin, with no search. A negative energy means that it's bound more strongly.", "pairings": [{"sites_apart_Å": 4.37, "energy_above_the_nearest_pair_eV": {"r2SCAN": -0.01}}, {"sites_apart_Å": 4.37, "energy_above_the_nearest_pair_eV": {"r2SCAN": 0.0}}, {"sites_apart_Å": 4.37, "energy_above_the_nearest_pair_eV": {"r2SCAN": 0.01}}]}}, "stable_charges_in_HSE06": [1, 0, -1], "charge_transition_levels": [{"transition": "(+1/0)", "above_valence_band_eV": {"HSE06": 4.95, "PBE0": 5.33, "r2SCAN": 4.34, "r2SCAN_in_the_large_cell": 4.34}, "below_conduction_band_in_HSE06_eV": 0.65}, {"transition": "(0/-1)", "above_valence_band_eV": {"HSE06": 5.03, "PBE0": 5.41, "r2SCAN": 4.49, "r2SCAN_in_the_large_cell": 4.48}, "below_conduction_band_in_HSE06_eV": 0.56}], "parts_alone": {"Ga_Al": {"stable_charges_in_HSE06": [0], "charge_transition_levels": []}, "Hf_Al": {"stable_charges_in_HSE06": [1, 0, -1], "charge_transition_levels": [{"transition": "(+1/0)", "above_valence_band_eV": {"HSE06": 4.94, "PBE0": 5.32, "r2SCAN": 4.33, "r2SCAN_in_the_large_cell": 4.34}, "below_conduction_band_in_HSE06_eV": 0.66}, {"transition": "(0/-1)", "above_valence_band_eV": {"HSE06": 5.45, "PBE0": 5.83, "r2SCAN": 4.87, "r2SCAN_in_the_large_cell": 4.87}, "below_conduction_band_in_HSE06_eV": 0.15}]}}, "states": [{"method": "HSE06", "charge": 1, "stable_for_fermi_levels_eV": [0.0, 4.95], "net_spin_μB": 0, "structure": "One Ga lies on a 4-fold site of Al, with 4 N at 1.93 to 1.97 Å. One Hf lies on a 4-fold site of Al, with 5 N at 2.02 to 2.91 Å. Those two atoms are 3.20 Å apart.", "energy_eV": {"HSE06": -18429.546}, "of_which_Kumagai_Oba_correction_eV": 0.446, "nearest_atoms": ["Ga 0.79 0.46 1.31", "Hf -0.79 -0.46 -1.31", "N 0.76 0.44 3.23", "N 0.76 2.28 0.66", "N 2.35 -0.48 0.66", "N -0.84 -0.48 0.73", "N -2.47 0.51 -1.86", "N -0.79 -2.40 -1.86", "N 0.89 0.51 -1.86"], "next_state_found": {"method": "HSE06", "higher_by_eV": {"HSE06": 0.05}, "net_spin_μB": 0, "structure": "One Ga lies on a 4-fold site of Al, with 4 N at 1.91 to 1.97 Å. One Hf lies on a 4-fold site of Al, with 5 N at 2.01 to 2.95 Å. Those two atoms are 3.10 Å apart."}}, {"method": "HSE06", "charge": 0, "stable_for_fermi_levels_eV": [4.95, 5.03], "net_spin_μB": 1, "structure": "One Ga lies on a 4-fold site of Al, with 4 N at 1.93 to 1.95 Å. One Hf lies on a 4-fold site of Al, with 5 N at 2.03 to 2.94 Å. Those two atoms are 3.14 Å apart. Its largest moments, in μB, are 0.32 on Hf.", "energy_eV": {"HSE06": -18424.598}, "of_which_Kumagai_Oba_correction_eV": 0, "nearest_atoms": ["Ga 0.78 0.39 1.30", "Hf -0.78 -0.39 -1.30", "N 0.79 2.23 0.70", "N 0.78 0.37 3.24", "N 2.36 -0.54 0.65", "N -0.83 -0.58 0.78", "N -2.52 0.43 -1.93", "N 0.96 0.43 -1.93", "N -0.78 -2.45 -1.83"], "next_state_found": {"method": "HSE06", "higher_by_eV": {"HSE06": 0.03}, "net_spin_μB": 1, "structure": "One Hf lies on a 4-fold site of Al, with 5 N at 2.01 to 2.95 Å. One Ga lies on a 4-fold site of Al, with 4 N at 1.95 to 1.98 Å. Those two atoms are 2.95 Å apart. Its largest moments, in μB, are 0.30 on Hf and 0.13 on Ga."}}, {"method": "HSE06", "charge": -1, "stable_for_fermi_levels_eV": [5.03, 5.6], "net_spin_μB": 0, "structure": "One Ga lies on a 4-fold site of Al, with 3 N at 2.01 to 2.06 Å. One Hf lies on a 4-fold site of Al, with 4 N at 2.02 to 2.18 Å. Those two atoms are 2.72 Å apart. Of the host's other atoms, these have drawn together: N–Al from 3.08 to 1.95 Å.", "energy_eV": {"HSE06": -18419.563}, "of_which_Kumagai_Oba_correction_eV": -0.07, "nearest_atoms": ["Ga 0.66 0.38 -1.12", "Hf -0.66 -0.38 1.12", "N 2.36 -0.46 -1.81", "N 0.78 2.28 -1.81", "N 1.02 0.59 1.67", "N -2.44 0.54 0.66", "N -0.75 -2.38 0.66", "N -0.99 -0.57 -1.92", "N -0.81 -0.47 3.30"], "next_state_found": {"method": "HSE06", "higher_by_eV": {"HSE06": 0.25}, "net_spin_μB": 0, "structure": "One Hf lies on a 4-fold site of Al, with 4 N at 1.98 to 2.18 Å. One Ga lies 0.32 Å from a 4-fold site of Al, with 4 N at 2.02 to 2.22 Å. Those two atoms are 2.70 Å apart."}}, {"method": "HSE06", "charge": -2, "stable_for_fermi_levels_eV": null, "net_spin_μB": 1, "structure": "One Ga lies on a 4-fold site of Al, with 3 N at 2.05 to 2.07 Å. One Hf lies on a 4-fold site of Al, with 4 N at 2.07 to 2.21 Å. Those two atoms are 2.80 Å apart. Of the host's other atoms, these have drawn together: Al–N from 3.08 to 1.93 Å. Its largest moments, in μB, are 0.31 on Hf.", "energy_eV": {"HSE06": -18413.699}, "of_which_Kumagai_Oba_correction_eV": 0.241}, {"method": "HSE06", "charge": -3, "stable_for_fermi_levels_eV": null, "net_spin_μB": 2, "structure": "One Ga lies on a 4-fold site of Al, with 3 N at 2.01 to 2.09 Å and 1 Hf at 2.63 Å. One Hf lies on a 4-fold site of Al, with 4 N at 2.05 to 2.32 Å and 1 Ga at 2.63 Å. Those two atoms are 2.63 Å apart. Of the host's other atoms, these have drawn together: Al–N from 3.08 to 1.95 Å. Its largest moments, in μB, are 0.58 on Hf, 0.22 on Al, 0.21 on Al, 0.14 on N, 0.12 on Ga and 0.12 on N.", "energy_eV": {"HSE06": -18407.564}, "of_which_Kumagai_Oba_correction_eV": 0.975}], "search": {"charges_tried": [-3, -2, -1, 0, 1, 2, 3], "r2SCAN_relaxations_in_the_small_cell": 401, "r2SCAN_relaxations_in_the_main_cell": 34, "HSE06_relaxations": 18}, "host_crystal": {"lattice": "relaxed in r²SCAN", "primitive_cell_Å": ["3.1066 0.0000 0.0000", "-1.5533 2.6904 0.0000", "0.0000 0.0000 4.9785"], "atoms_Å": ["Al 0.0000 1.7936 0.0010", "Al 1.5533 0.8968 2.4902", "N 0.0000 1.7936 1.9008", "N 1.5533 0.8968 4.3900"], "static_permittivity_in_r2SCAN_xx_yy_zz": [7.7, 7.7, 9.1], "supercells": {"small": {"atoms": 72, "nearest_image_Å": 9.6}, "main": {"atoms": 160, "nearest_image_Å": 12.4, "matrix": [[-4, 0, 0], [1, -2, 2], [2, 5, 0]], "k_point": [0.188, 0.145, 0.25]}, "large": {"atoms": 320, "nearest_image_Å": 15.9}}}, "notes_on_the_results": {"notes_with_values_in_HSE06_unless_they_name_another_method": ["Ga_Al–Hf_Al(-2) has a state in which atoms of the host have left their sites, which isn't counted, whether the host or a guest holds the further electrons. It would lie under the more positive charges for a Fermi level above 5.47 eV.", "Hf_Al(-1) has another spin within 0.1 eV, so its spin is undecided."]}, "run_times": ["search of many r²SCAN relaxations, four at a time, in the small cell, 10 runs (72 atoms): 396 to 1,863 s each on 16 vCPUs (AMD EPYC, Intel Xeon).", "r²SCAN relaxation, in the main cell, 38 runs: 26 to 195 s each on 8 vCPUs (AMD EPYC, Intel Xeon).", "HSE06 band edges, in the primitive cell (4 atoms): 8 s on 32 vCPUs (AMD EPYC).", "r²SCAN band edges, in the primitive cell, 2 runs (4 atoms): 6 to 10 s each on 32 vCPUs (AMD EPYC).", "HSE06 relaxation, in the main cell, 19 runs: 5 to 21 s each on one H100.", "r²SCAN relaxation, in the large cell: 29 s on 32 vCPUs (AMD EPYC).", "r²SCAN relaxation, in the large cell, 3 runs: 5 to 7 s each on one H100.", "PBE0 relaxation, in the main cell, 4 runs: 4 to 7 s each on one H100.", "PBE0 band edges, in the primitive cell (4 atoms): 9 s on 32 vCPUs (AMD EPYC)."]}